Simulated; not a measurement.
{"formula": "Hf2Ti3P2", "space_group": "C2/m", "property": "relaxed structure and formation energy", "method": {"name": "r²SCAN", "program": "dft", "known_error": "On compounds other than oxides and halides in our tests, it missed measured formation enthalpies by 0.06 eV per atom and volumes by 1.6% on average. Its competing phases and elements may have used any of our builds. Put on one zero, their energies agreed within 0.13 meV per atom in nine of ten, but about one magnetic run in fifty ended in another state."}, "notes": ["A learned potential took the relaxation's first steps, and DFT finished it. No distortion of lower symmetry was looked for, except any that an order of spins or orbitals brings, so the crystal may be unstable against one.", "The values with spin–orbit coupling rest on a further run, with no atom moved and the spins started along c. All the others leave it out.", "The hull is built from a list of measured and predicted phases of these elements, in the same method. Most of those were relaxed by a learned potential and then loosely by DFT, which in a few left the potential's cell as it was.", "In our tests the cohesive energies of 22 transition metals missed by 0.4 eV per atom on average, and a compound carries its elements' errors in proportion.", "The states at the Fermi level are averaged over about 0.1 eV.", "A label such as Ti1 counts that element's sites, in the structure's order.", "The formation energy is relative to hcp Hf, ω-Ti (lower in r²SCAN than its usual form) and black P (measured enthalpies usually start from red P or else from white P, which lies higher).", "Our list of phases has no other structure of this formula, so none was compared."], "caution": "Some of these results are doubtful; see the notes after them.", "values": {"formation_energy_eV_per_atom": -0.991, "energy_above_hull_meV_per_atom": 67, "cohesive_energy_eV_per_atom": 5.78, "band_gap_eV": 0.0, "states_at_fermi_level_per_eV_per_atom": 0.65, "unenhanced_sommerfeld_coefficient_mJ_per_K2_per_mol_of_atoms": 1.54, "density_g_per_cm3": 8.08, "volume_Å3_per_atom": 16.52, "magnetic_order": "antiferromagnetic", "kind_of_order_is_decided_in_this_method": false, "net_moment_μB_per_formula_unit": 0.0, "formation_energy_with_spin_orbit_eV_per_atom": -0.991, "band_gap_with_spin_orbit_eV": 0.0, "states_at_fermi_level_with_spin_orbit_per_eV_per_atom": 0.66, "dimensions_of_bonding": 3, "is_polar": false, "nearest_neighbours_Å": {"Ti–P": 2.49, "Hf–P": 2.68}, "neighbours": {"Hf": "4 P (2 at 2.68, 1 at 2.87 and 1 at 2.94 Å), 8 Ti at 2.92 to 3.37 Å and 4 Hf (2 at 3.35 and 2 at 3.55 Å)", "Ti1": "4 P at 2.49 Å, 6 Hf (4 at 2.92 and 2 at 3.30 Å) and 2 Ti at 2.95 Å", "Ti2": "3 P (2 at 2.52 and 1 at 2.55 Å), 4 Ti (1 at 2.86, 2 at 2.89 and 1 at 2.95 Å) and 5 Hf (2 at 3.04, 2 at 3.13 and 1 at 3.37 Å)", "P": "5 Ti (2 at 2.49, 2 at 2.52 and 1 at 2.55 Å) and 4 Hf (2 at 2.68, 1 at 2.87 and 1 at 2.94 Å)"}, "lowest_mixture_of_other_formulas": [{"formula": "HfTi2P", "space_group": "Cmcm", "share_of_atoms": 0.571, "formation_energy_eV_per_atom": -0.942, "structure_is_from": "OQMD"}, {"formula": "HfTiP", "space_group": "Pnma", "share_of_atoms": 0.429, "formation_energy_eV_per_atom": -1.214, "structure_is_from": "OQMD"}], "energy_above_that_mixture_meV_per_atom": 67}, "structure": {"cell": {"a": 9.885, "b": 3.546, "c": 7.093, "beta": 111.55}, "sites": [["Hf", "4i", 0.3586, 0, 0.1985], ["Ti", "2a", 0, 0, 0], ["Ti", "4i", 0.1259, 0, 0.4464], ["P", "4i", 0.3399, 0, 0.7849]], "relaxed_in": "r²SCAN", "before_relaxation": {"source": "a calculated one from the Alexandria database", "space_group": "C2/m", "cell": {"a": 9.879, "b": 3.568, "c": 7.077, "beta": 111.43}, "sites": [["Hf", "4i", 0.3589, 0, 0.199], ["Ti", "2a", 0, 0, 0], ["Ti", "4i", 0.1256, 0, 0.447], ["P", "4i", 0.34, 0, 0.7854]]}}, "notes_on_the_results": {"notes": ["Through its 4 P, Hf shares edges with 3 Hf and 4 Ti, and corners with 6 Hf (Hf–P–Hf 83 to 138°) and 12 Ti. Through its 4 P, Ti1 shares edges with 6 Hf and 4 Ti, and corners with 4 Hf and 8 Ti (Ti–P–Ti 134°). Through its 3 P, Ti2 shares edges with 1 Hf and 3 Ti, and corners with 10 Hf and 6 Ti (Ti–P–Ti 89 to 134°).", "The magnetic order is undecided, since the lowest states are too close to rank with confidence. DFT often gives a metal weak moments that the real one lacks, so this one's may not be real."]}, "run_times": {"relaxation_and_ground_state": ["The learned potential PET-MAD, first guess at the structure, which DFT may not use (7 atoms): 9 s on 4 vCPUs (AMD EPYC).", "r²SCAN single point, 5 runs (7 atoms): from 13 s (100 k-points, spin-polarised) to 31 s (288 k-points, spin-polarised, light settings) on 4 vCPUs (Intel Xeon), summing to 2.0 min.", "r²SCAN single point, 9 runs (spin-polarised): from 12 s (7 atoms, 384 k-points, light settings) to 82 s (14 atoms, 400 k-points) on 16 vCPUs (Intel Xeon), summing to 5.1 min.", "r²SCAN relaxation (7 atoms, 392 k-points, spin-polarised, 6 steps): 40 s on 16 vCPUs (Intel Xeon).", "r²SCAN single point with band energies (14 atoms, 400 k-points, bands at 583 k-points, spin-polarised): 3.5 min on 16 vCPUs (Intel Xeon).", "r²SCAN single point with density of states (14 atoms, 96 k-points, 768-point k-mesh for the density of states, spin-polarised): 50 s on 16 vCPUs (Intel Xeon).", "r²SCAN+SOC single point with density of states (14 atoms, 96 k-points, 768-point k-mesh for the density of states): 5.1 min on 16 vCPUs (Intel Xeon).", "Together these used 4.2 vCPU-hours."]}}